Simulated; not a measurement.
{"formula": "NaRu(CO3)2", "space_group": "R-3", "property": "effective masses", "method": {"name": "r²SCAN without spin–orbit coupling or phonons, as the bare bands' conductivity masses, averaged over each edge's carriers at 300 K", "program": "The DFT code and BoltzTraP2 26.3.1"}, "notes": ["A carrier's mass is the harmonic mean over directions.", "The distance to the next band is the least at one k-point, among the states within 0.1 eV of the edge.", "The masses are averaged over magnetic domains.", "The moments are held in their order, which a real crystal may have lost at 300 K. Another order, even of nearly the same energy, can halve or double a heavy mass.", "Values are capped at 50 mₑ. A heavier mass is only rough, and the interpolation's noise can make it far too light.", "The remaining notes are on the crystal's structure and ground state.", "r²SCAN can choose the wrong magnetic order, or give one to a crystal that really has none."], "caution": "Some of these results are doubtful; see the notes after them.", "values": {"electron_mass_mₑ": 9.1, "electron_masses_by_direction_mₑ": {"in the ab plane": 6.2, "along c": "over 50"}, "electron_density_of_states_mass_mₑ": 13, "effective_density_of_conduction_states_at_300_K_per_cm3": 1.2e+21, "distance_to_the_next_conduction_band_of_its_spin_eV": 1.53, "hole_mass_mₑ": 25, "hole_masses_by_direction_mₑ": {"in the ab plane": 17, "along c": "over 50"}, "hole_density_of_states_mass_mₑ": 22, "effective_density_of_valence_states_at_300_K_per_cm3": 2.6e+21, "distance_to_the_next_valence_band_of_its_spin_eV": 0.0}, "structure": {"cell": {"a": 4.751, "c": 15.96}, "sites": [["Na", "3a", 0, 0, 0], ["Ru", "3b", 0, 0, 0.5], ["C", "6c", 0, 0, 0.2379], ["O", "18f", 0.0157, 0.2781, 0.2391]], "relaxed_in": "r²SCAN", "starting_structure": "a calculated one from the Alexandria database"}, "ground_state": {"method": "r²SCAN", "program": "dft", "energy_above_hull_meV_per_atom": 1, "magnetic_order": "antiferromagnetic"}, "notes_on_the_results": {"notes": ["Electrons: 6.17 mₑ in the ab plane and 170 along c, with a harmonic mean of 9.10. Their density-of-states mass, with all bands and valleys, is 12.9 mₑ. At the edge's own wavevector, the next band of its spin lies 1.63 eV higher. Among the states within 0.1 eV of the edge, that vertical distance falls to about 1.53 eV.", "Holes: 17.1 mₑ in the ab plane and 180 along c, with a harmonic mean of 24.5. Their density-of-states mass, with all bands and valleys, is 22.2 mₑ. At the edge's own wavevector, the next band of its spin lies 0.12 eV lower. Among the states within 0.1 eV of the edge, that vertical distance falls to zero.", "The gap of these bands, 0.78 eV, is well under HSE06's, 2.47, so their edges may be other states than the real ones, or have other shapes.", "The magnetic cell is twice as large as the crystal's primitive cell. That folds the bands, so the next band can be the same one, brought from another wavevector.", "The remaining notes are on the crystal's structure and ground state.", "Without a U, the gap in r²SCAN of a compound with moments on an open d shell can be several times too narrow.", "The ground state leaves out spin–orbit coupling, which is strong on Ru, and can change or remove the moments, and with them the order and any gap."], "on_the_method": {"known_error": "We have no test on magnets or on bands as narrow as its electrons' and holes', whose masses depend strongly on the functional, and whose real carriers often hop as small polarons."}}, "run_times": {"this_property": ["r²SCAN single point with band energies, 4 runs (20 atoms, 216 k-points, spin-polarised): from 13 s (bands at 141 k-points) to 55 s (bands at 320 k-points) on 16 vCPUs, summing to 2.1 min.", "BoltzTraP2, band interpolation and Boltzmann transport (20 atoms, 10 bands, 406 irreducible k-points): 6 s on 4 vCPUs (AMD EPYC).", "Together these used 34 vCPU-minutes."]}}